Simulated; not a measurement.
{"subject": "a clean grain boundary", "material": "MgO (rock salt)", "boundary": "Σ3 (55-1)/(117)[1-10] asymmetric tilt boundary", "method": "Plane-wave PAW DFT in our DFT code, at 0 K, without vibrations or spin–orbit coupling. The cell is a periodic bicrystal of 110 atoms, with two equivalent boundaries about 17 Å apart. r²SCAN relaxed its atoms (to 0.01 eV/Å, from a shaken start in place of the program's test for saddles) and its third vector, with the other two held at r²SCAN's bulk lattice. The boundary's energy is the bicrystal's excess over the perfect crystal, on the same k-points in the plane. The work of separation is the energy to part one boundary into two faces in 2 times its repeat (as those in its own had no gap), so it has no plastic work and no larger reconstruction. The faces are as the cut leaves them, and may keep part of the boundary. r²SCAN relaxed the faces on a coarser mesh, and their energy is on one as fine as the bicrystal's. The values in HSE06 and PBEsol are single points on r²SCAN's structures, scaled evenly to each method's own bulk volume. The bicrystal's mesh has 13 k-points (9 in HSE06), a Gaussian smearing of 0.01 eV is extrapolated to none, and the smooth cutoff's middle is 540 eV in r²SCAN, 510 eV in HSE06 and 510 eV in PBEsol. The search for lower electronic states was on for these energies.", "search": "Potentials only proposed the structures. 3,242 trials, many with annealing, varied the grains' slide and the boundary's number of atoms, in repeats of up to 2 coincidence cells, at the crystal's own composition. Most ran on the learned potential NEP89, and the learned potential PET-MAD ranked the best. The first two searches, which were independent, ended on the same energy. r²SCAN relaxed 4 candidates, and this is the lowest that ended soundly, or the simplest within 0.003 J/m² plus 0.7% of it. The cut is the weakest that the potential found among 131 flat and wavy ones.", "lab_check": "Too few measurements could be compared to pass or fail our energies of oxides' boundaries. The mean error of r²SCAN was 0.83 J/m² for 2 loosely measured polycrystals, MgO and Al₂O₃ (45% of their size). Two or three ordered boundaries stood for each.", "our_tests": "These are of samples from all our crystals. Of 62 boundaries searched again, about three times as long and from other seeds, 4 fell by 3 to 5% in energy and no other by over 1%. In 30, grains 1.7 times as thick changed the energy by 1.3% on average (at most 6.5%), and the excess volume by 0.03 Å (10% of its mean). Relaxing 13 again, with no symmetry and the program's own tolerances and test for saddles, left 12 within 0.5%, while one grain of the other transformed. On six, VASP's r²SCAN was within 3% of our DFT code's in the work of separation, and in the energy within 4%, or 0.003 J/m² for a twin of 0.02.", "doubts": ["Its work of separation is an upper bound, as a larger repeat or a further search may find a weaker cut.", "Some of these results are doubtful; see the notes after them."], "geometry": {"disorientation_deg": 60.0, "lower_grain's_directions": {"x": "[1-10]", "y": "[-1 -1 -10]"}, "r²SCAN_lattice_constants_A": [4.204, 4.204, 4.204], "in_series": ["the misorientation of the (111) twin, on other planes through [1-10], at 43.3° (the plane's inclination to (111))"]}, "boundary_energy_J_m2": {"r²SCAN": 2.283, "HSE06": 2.221, "PBEsol": 2.148}, "work_of_separation_J_m2": {"r²SCAN": 1.97, "HSE06": 1.79, "PBEsol": 1.84}, "agreement": "The methods agree on the sign of the boundary's energy, and span 6% of r²SCAN's value. The methods agree on the sign of the work of separation, and span 9% of r²SCAN's value.", "r²SCAN_plain_faces": {"about": "r²SCAN relaxed the perfect crystal's slab, 14 Å thick or more and in its smallest repeat, at the flat cut on this plane that the potential found weakest. Where the grains' planes differ, it's the mean of their two slabs. Those faces may be polar, and then lie far above the reconstructed ones that a real crystal would have. The work to those faces is the work of that cleaving less the boundary's energy.", "work_of_cleaving_the_perfect_crystal_J_m2": 5.18, "work_of_separation_to_those_faces_J_m2": 2.9}, "r²SCAN_form": {"about": "A bond joins unlike atoms within 2.63 Å, so any between like atoms go uncounted. An atom is disturbed if its nearest shells, of twelve or more atoms, lie, as a root mean square, over a tenth of the shortest bond from their places in either grain. A hole's radius is the distance from its middle to the nearest nucleus. Counts are for one boundary.", "excess_volume_A3_per_A2": 0.61, "repeat_in_coincidence_cells": 1, "repeat's_area_A2": 31.6, "the_boundary's_plane_is": "no mirror or glide plane", "disturbed_atoms_per_nm2": 63.4, "net_bonds_missing_per_nm2": 22.2, "bonds_cut_in_separation_per_nm2": 22.2, "shortest_distances_A": {"bicrystal": {"Mg–Mg": 2.53, "Mg–O": 1.87, "O–O": 2.75}, "bulk": {"Mg–Mg": 2.97, "Mg–O": 2.1, "O–O": 2.97}}, "roomiest_hole's_radius_A": {"bicrystal": 2.08, "bulk": 1.82}}, "r²SCAN_sites": {"about": "The 12 most disturbed of the boundary's unlike sites, and then the bulk's.", "columns": ["element", "height_over_the_boundary_A", "in_each_repeat", "bonds", "shortest_bond_A", "mean_bond_A", "voronoi_volume_A3", "bader_charge_e"], "rows": [["O", -0.07, 1, 4, 1.87, 1.96, 11.7, -1.72], ["Mg", 0.5, 1, 4, 1.87, 1.93, 10.6, 1.71], ["O", -0.54, 1, 5, 2.05, 2.08, 10.1, -1.72], ["Mg", 0.09, 1, 5, 2.02, 2.13, 10.7, 1.75], ["O", -2.38, 1, 5, 1.92, 2.03, 9.9, -1.72], ["O", 1.22, 1, 5, 2.02, 2.05, 10.6, -1.72], ["Mg", -0.35, 1, 6, 2.03, 2.13, 9.6, 1.74], ["Mg", -2.74, 1, 4, 1.92, 1.99, 11.6, 1.72], ["O", -0.06, 1, 5, 1.95, 2.13, 11.3, -1.75], ["Mg", -1.86, 1, 6, 2.06, 2.13, 9.5, 1.74], ["O", 3.15, 1, 5, 2.0, 2.04, 10.5, -1.73], ["Mg", 2.9, 1, 5, 2.0, 2.07, 11.0, 1.74], ["Mg", "bulk", null, 6, 2.1, 2.1, 9.3, 1.74], ["O", "bulk", null, 6, 2.1, 2.1, 9.3, -1.74]]}, "band_edges_eV": {"about": "The bicrystal's levels are of its sampled k-points alone, which can miss their extremes by tenths of an eV, and a level within about 0.05 eV of an edge can't be told from it. The grains' edges are the perfect crystal's, aligned by the potentials at the atoms in their middles, and where the grains differ, the edge nearer to midgap is taken, and their offset alone narrows the cell's gap. A level beyond its edge, or a gap wider than the crystal's, comes from that sampling or the thin grains, and means only that no level was found in the gap there.", "r²SCAN": {"gap": 3.44, "the_perfect_crystal's_gap": 5.69, "highest_filled_level_over_the_valence_edge": 0.32, "lowest_empty_level_over_the_conduction_edge": -1.3, "upper_grain's_edges_over_the_lower's": 0.62}, "HSE06": {"gap": 4.35, "the_perfect_crystal's_gap": 6.55, "highest_filled_level_over_the_valence_edge": 0.27, "lowest_empty_level_over_the_conduction_edge": -1.3, "upper_grain's_edges_over_the_lower's": 0.63}, "PBEsol": {"gap": 2.74, "the_perfect_crystal's_gap": 4.62, "highest_filled_level_over_the_valence_edge": 0.29, "lowest_empty_level_over_the_conduction_edge": -1.02, "upper_grain's_edges_over_the_lower's": 0.56}}, "r²SCAN_other_forms": [{"repeat_in_coincidence_cells": 2, "boundary_energy_J_m2": 2.279, "excess_volume_A3_per_A2": 0.48}, {"repeat_in_coincidence_cells": 1, "boundary_energy_J_m2": 2.306, "excess_volume_A3_per_A2": 0.54}], "r²SCAN_structure": {"about": "The relaxed bicrystal, in Cartesian Å. One boundary lies at z = 16.80, and the other at about -1.", "cell": [[2.973, 0.0, 0.0], [1.486, 10.614, 0.0], [-1.486, -0.585, 33.598]], "atoms": ["Mg 2.97 1.22 0.70", "O 2.97 3.18 0.98", "Mg 2.97 5.26 1.20", "O 2.97 7.38 1.71", "Mg 2.97 9.27 2.08", "O 1.49 0.70 2.12", "Mg 1.49 3.01 2.42", "O 1.49 5.01 2.77", "Mg 1.49 7.04 3.02", "O 1.49 9.19 3.40", "Mg 0.00 0.63 3.66", "O 2.97 2.69 3.90", "Mg 2.97 4.81 4.22", "O 2.97 6.87 4.56", "Mg 2.97 8.93 4.88", "O 1.49 0.42 5.12", "Mg 1.49 2.50 5.39", "O 1.49 4.57 5.70", "Mg 1.49 6.65 6.00", "O 1.49 8.75 6.32", "Mg 0.00 0.21 6.60", "O 2.97 2.29 6.87", "Mg 2.97 4.37 7.18", "O 2.97 6.45 7.49", "Mg 2.97 8.53 7.79", "O 1.49 0.00 8.07", "Mg 1.49 2.09 8.34", "O 1.49 4.16 8.65", "Mg 1.49 6.24 8.96", "O 1.49 8.32 9.26", "Mg 1.49 10.40 9.54", "O 0.00 1.87 9.81", "Mg 2.97 3.96 10.13", "O 2.97 6.05 10.43", "Mg 2.97 8.11 10.74", "O 2.97 10.19 11.01", "Mg 1.49 1.68 11.25", "O 1.49 3.74 11.57", "Mg 1.49 5.81 11.92", "O 1.49 7.93 12.24", "Mg 1.49 9.98 12.48", "O 0.00 1.43 12.73", "Mg 0.00 3.57 13.12", "O 2.97 5.61 13.37", "Mg 2.97 7.60 13.71", "O 2.97 9.92 14.02", "Mg 1.49 1.35 14.06", "O 1.49 3.23 14.42", "Mg 1.49 5.36 14.94", "O 1.49 7.43 15.16", "Mg 1.49 9.39 15.43", "O 0.00 4.80 16.26", "Mg 1.49 3.32 16.45", "O 2.97 9.43 16.73", "O 0.00 1.73 16.74", "Mg 2.97 7.40 16.89", "Mg 1.49 0.60 17.30", "O 1.49 6.64 18.02", "Mg 0.00 5.18 18.27", "O 1.49 3.66 18.59", "Mg 0.00 2.33 19.01", "O 1.49 0.79 19.24", "Mg 1.49 9.91 19.70", "O 2.97 8.59 19.95", "Mg 1.49 7.13 19.99", "O 0.00 5.61 20.38", "Mg 1.49 4.21 20.71", "O 0.00 2.71 21.01", "Mg 1.49 1.27 21.37", "O 0.00 -0.16 21.66", "Mg 2.97 8.93 21.96", "O 1.49 7.50 22.23", "Mg 0.00 6.06 22.46", "O 1.49 4.59 22.77", "Mg 0.00 3.16 23.09", "O 1.49 1.70 23.39", "Mg 0.00 0.23 23.70", "O 2.97 9.38 23.99", "Mg 1.49 7.91 24.28", "O 0.00 6.46 24.58", "Mg 1.49 5.01 24.87", "O 0.00 3.57 25.15", "Mg 1.49 2.12 25.45", "O 0.00 0.65 25.74", "Mg 2.97 9.80 26.03", "O 1.49 8.33 26.34", "Mg 0.00 6.87 26.64", "O 1.49 5.43 26.96", "Mg 0.00 3.97 27.27", "O 1.49 2.53 27.50", "Mg 0.00 1.10 27.77", "O 1.49 -0.42 28.07", "Mg 1.49 8.76 28.36", "O 0.00 7.32 28.72", "Mg 1.49 5.82 29.02", "O 0.00 4.42 29.35", "Mg 1.49 2.90 29.74", "O 0.00 1.44 29.78", "Mg 1.49 0.12 30.03", "O 1.49 9.24 30.49", "Mg 0.00 7.70 30.72", "O 1.49 6.37 31.14", "Mg 0.00 4.85 31.46", "O 1.49 3.39 31.71", "Mg 1.49 9.43 32.43", "Mg 0.00 2.63 32.84", "O 0.00 8.30 32.99", "O 0.00 0.60 33.00", "Mg 1.49 6.70 33.28", "O 0.00 5.23 33.47"]}, "notes_on_the_results": {"doubts": ["Its faces are lower in a repeat twice as long, in which polar ones can be neutral, and the work is to those. The same search in a 2×2 repeat found no lower faces."]}, "run_times": ["search for the boundary's low forms, on the learned potential NEP89 (in LAMMPS) and the learned potential PET-MAD, 4 runs: 646 to 1,506 s each on 16 vCPUs (AMD EPYC, Intel Xeon).", "r²SCAN relaxation of the bulk, in our DFT code (2 atoms): 5 s on 16 vCPUs (AMD EPYC).", "r²SCAN relaxation of one form of the boundary, with single points of it and of the perfect crystal, in our DFT code, 4 runs (100 to 208 atoms): 62 to 375 s each on 16 vCPUs (AMD EPYC, Intel Xeon).", "r²SCAN single points of the bicrystal and the perfect crystal, in our DFT code (110 atoms): 149 s on 16 vCPUs (AMD EPYC).", "search for the weakest cut, on the learned potential PET-MAD, 4 runs (110 to 440 atoms): 117 to 907 s each on 16 vCPUs (AMD EPYC, Intel Xeon).", "r²SCAN relaxation and single point of the cleaved cell, in our DFT code (110 atoms): 2,520 s on 16 vCPUs (AMD EPYC).", "r²SCAN relaxation and single point of the cleaved cell, in our DFT code, 6 runs (48 to 440 atoms): 22 to 88 s each on one H100.", "HSE06 relaxation of the bulk, in our DFT code (2 atoms): 25 s on 16 vCPUs (AMD EPYC).", "HSE06 single points of the bicrystal and the perfect crystal, in our DFT code (110 atoms): 73 s on one H100.", "HSE06 single point of the cleaved cell, in our DFT code (220 atoms): 92 s on one H100.", "PBEsol relaxation of the bulk, in our DFT code (2 atoms): 5 s on 16 vCPUs (AMD EPYC).", "PBEsol single points of the bicrystal and the perfect crystal, in our DFT code (110 atoms): 13 s on one H100.", "PBEsol single point of the cleaved cell, in our DFT code (220 atoms): 14 s on one H100.", "r²SCAN single points of the bicrystal and the perfect crystal, in our DFT code, 2 runs (102 to 208 atoms): 14 to 18 s each on one H100.", "search for the perfect crystal's weakest flat cut, on the learned potential PET-MAD (48 atoms): 28 s on 8 vCPUs (Intel Xeon)."]}